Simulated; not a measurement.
{"material": "amorphous SiO₂/largely crystalline HfO₂ with an oxide layer of 50% Ba and 50% Nb", "family": "dipole layers between amorphous silica and largely crystalline hafnia", "design": {"dopant": "Ba", "codopant": "Nb", "share": 50}, "added_cations_1e14_per_cm2": {"Ba": 3.63, "Nb": 3.63}, "method": "Learned potentials made this structure. NEP89 quenched the two films, and PET-MAD relaxed them, and then, with every mass set to 25 u, melted the middle of the stack at 5000 K, held it at 3200 K for 4.5 ps, cooled it to 1400 K in 9 ps and then to 100 K, and relaxed it. r²SCAN at 500 eV (PAW, Γ point, dipole correction) then relaxed it for up to 12 steps, towards 0.12 eV/Å. Atoms tagged 0 stayed where the potentials put them, and those tagged 2 moved as one body. The undoped stacks' and crystalline oxides' values were calculated beforehand in the DFT code, with the same PAW files. A threshold shift is the vacuum step of a blank, which is the same stack with a layer of HfO₂, less this stack's.", "check_against_measurements": "This method missed its check: for six elements, differences between mean shifts were 0.32 V off, where 0.25 was allowed and predicting no change gives 0.44. That supports a large change's direction, and not its size. The other quantities are unchecked. No measured shift was compared for Ba. No measured shift was compared for Nb.", "limits": "There is no silicon channel, gate metal or fixed charge, and the layer was put at the interface by hand. The potentials have no explicit long-range electrostatics. PET-MAD's energies favour large dipoles more than r²SCAN's do, so it probably exaggerates differences between layers. The slab's free faces can set its gap. The melt's height is fixed by an assumed volume for each oxide, which the added thickness mostly repeats.", "note": "This is one small glass. Its step scatters from glass to glass by 0.6 to 1.2 V, depending on the layer, so only the mean of many is a prediction. A state's shares are as the DFT code divides it among the atoms, and another division would give other shares.", "zero_of_the_shifts": "The blank only adds HfO₂ to HfO₂, which should shift nothing, yet its vacuum step lies 0.26 ± 0.05 V from that of the stack with no layer, for an unknown cause. So the zero of these shifts is unsure by about that much, and those from the blank were mostly more negative than the measured ones.", "threshold_shift_of_all_cells_V": {"mean": -0.804, "standard_error": 0.074, "cells": 128, "mean_from_the_stack_with_no_layer": -0.539}, "r2SCAN": {"vacuum_step_hafnia_less_silica_eV": 1.025, "slab_gap_eV": 2.975, "highest_filled_state_shares": {"O": 0.95, "Si": 0.0, "Hf": 0.05, "Nb": 0.0, "Ba": 0.0}, "lowest_empty_state_shares": {"O": 0.43, "Si": 0.03, "Hf": 0.03, "Nb": 0.48, "Ba": 0.02}, "threshold_shift_V": -2.196, "largest_force_left_eV_per_angstrom": 0.084, "dopants": {"Ba": {"effective_coordination_number": 5.09, "oxygen_bond_angstrom": 2.677, "share_of_its_oxygens_on_Si": 0.11, "share_of_its_oxygens_on_Hf": 0.74}, "Nb": {"effective_coordination_number": 4.9, "oxygen_bond_angstrom": 1.938, "share_of_its_oxygens_on_Si": 0.06, "share_of_its_oxygens_on_Hf": 0.72}}, "Si_O_Si_bridges": 47, "oxygens_on_one_Si": 2, "O_O_bonds": 0}, "structure_from_the_learned_potentials": {"cell_angstrom": [10.5, 10.5, 30.0], "elements": "O O O O O Si Si O O O O O O O Si O O Si O O O Si Si Si Si O O Si O O O Si O Si O O O O O O O Si O O O Si O Si O O Si Si O O Si O Si O O Si Si O O O Si O Si O O Si O Si Hf Hf Hf Hf Hf O O O O Hf O O Hf O Hf Hf Hf O O O O Hf O Hf O O O O O O O O O O O O O O O Hf Hf O Hf O Hf O O O Hf O Hf O O O O Hf O Hf O Hf Hf Hf O O O O O O O O O Hf O O Nb O Nb O O O Ba O O O Nb O Nb O O Ba O O Ba Ba", "tags": "1110111100111110000111101000101100000110110110000100000100101100011000012121212121222121221112221112222122112112122122121111221111112122122122111111111111111111111111", "positions_angstrom": [[3.064, 8.552, 12.763], [2.325, 7.514, 10.486], [2.21, 4.555, 10.177], [6.349, 4.383, 5.908], [6.852, 9.03, 9.359], [3.136, 7.197, 11.852], [1.996, 4.379, 11.768], [4.696, 6.932, 11.558], [3.03, 7.819, 6.26], [0.044, 4.913, 8.638], [10.429, 0.158, 10.235], [8.223, 3.44, 12.259], [8.078, 10.383, 11.336], [6.597, 5.204, 11.703], [2.901, 10.134, 12.284], [4.617, 9.996, 6.428], [5.6, 1.878, 5.914], [1.66, 4.864, 8.694], [2.139, 3.711, 7.662], [2.372, 5.852, 12.456], [7.292, 7.744, 11.59], [6.762, 3.604, 11.569], [2.465, 8.862, 9.569], [7.954, 4.515, 6.172], [6.189, 6.609, 11.08], [3.749, 8.804, 8.609], [10.024, 2.492, 7.594], [2.183, 3.877, 6.041], [6.642, 3.024, 10.047], [4.959, 3.397, 7.987], [8.68, 6.255, 17.332], [9.67, 3.054, 11.63], [3.728, 3.622, 5.611], [8.817, 10.15, 6.308], [9.662, 0.844, 5.576], [1.021, 2.878, 5.446], [1.15, 9.013, 8.607], [5.585, 2.888, 12.422], [6.356, 6.497, 9.478], [2.187, 6.271, 8.099], [0.381, 4.113, 12.031], [4.217, 2.209, 11.851], [5.723, 0.973, 8.387], [9.306, 8.439, 9.999], [2.589, 10.045, 10.678], [6.803, 7.678, 8.459], [1.872, 5.429, 5.633], [10.202, 9.527, 9.09], [5.679, 7.827, 7.29], [4.179, 0.672, 12.363], [5.149, 3.364, 6.36], [10.038, 2.383, 5.966], [9.385, 9.998, 7.809], [8.171, 4.303, 7.787], [5.798, 0.552, 6.804], [4.224, 2.198, 10.229], [9.48, 3.697, 8.536], [8.848, 3.365, 5.426], [9.965, 1.61, 12.266], [4.233, 8.568, 7.095], [7.858, 8.962, 10.619], [9.412, 3.098, 10.035], [7.244, 10.468, 6.425], [8.555, 5.945, 5.655], [9.135, 7.288, 6.375], [2.938, 3.16, 12.296], [5.416, 2.378, 9.151], [8.223, 7.359, 7.734], [0.26, 7.228, 6.552], [1.817, 6.752, 6.588], [8.934, 8.699, 5.573], [9.711, 0.098, 11.719], [0.927, 1.32, 24.138], [5.596, 4.771, 20.604], [3.522, 3.07, 23.053], [10.324, 8.403, 20.425], [8.77, 6.57, 23.03], [3.737, 3.023, 20.858], [2.405, 4.818, 22.758], [4.328, 9.774, 16.677], [7.65, 4.82, 22.745], [5.364, 1.105, 16.868], [4.893, 3.074, 24.526], [7.335, 10.064, 24.563], [6.187, 1.318, 24.149], [9.109, 1.072, 18.804], [3.523, 6.571, 23.05], [7.839, 2.824, 19.167], [8.768, 10.069, 23.029], [2.079, 3.067, 24.574], [7.346, 4.765, 19.39], [9.048, 6.774, 20.808], [0.934, 10.081, 20.449], [6.187, 4.819, 24.146], [10.137, 3.069, 24.505], [0.931, 4.817, 24.14], [1.255, 7.66, 19.241], [6.311, 2.884, 20.653], [4.026, 1.464, 18.599], [4.932, 1.326, 22.568], [4.932, 8.32, 22.566], [7.336, 6.57, 24.561], [2.078, 6.57, 24.567], [3.182, 3.727, 17.019], [7.651, 8.319, 22.742], [10.179, 1.323, 22.548], [6.303, 6.654, 20.707], [9.033, 2.842, 20.777], [10.18, 8.324, 22.55], [6.521, 1.245, 18.772], [3.823, 10.067, 20.889], [6.189, 8.317, 24.145], [7.83, 6.717, 19.215], [7.335, 3.071, 24.563], [0.931, 8.321, 24.138], [6.823, 9.914, 17.117], [3.52, 10.073, 23.049], [4.891, 10.073, 24.521], [6.315, 10.104, 20.692], [2.076, 10.07, 24.57], [7.224, 3.39, 15.776], [9.085, 8.545, 18.816], [5.057, 1.233, 20.425], [5.798, 3.191, 17.183], [10.138, 6.571, 24.504], [4.891, 6.571, 24.526], [1.232, 2.078, 19.204], [5.106, 8.391, 20.521], [1.165, 2.981, 14.861], [2.831, 3.193, 19.037], [6.11, 7.822, 15.491], [2.811, 6.51, 19.092], [8.768, 3.07, 23.03], [10.357, 1.259, 20.418], [2.404, 1.322, 22.755], [10.18, 4.818, 22.552], [6.571, 8.362, 18.96], [2.406, 8.323, 22.757], [4.93, 4.824, 22.567], [8.949, 10.076, 20.928], [10.135, 10.075, 24.503], [7.651, 1.319, 22.752], [6.147, 6.4, 17.515], [7.746, 10.077, 19.232], [4.42, 4.856, 18.968], [0.982, 0.391, 16.024], [5.532, 8.434, 17.169], [8.368, 4.953, 14.903], [2.026, 1.408, 14.922], [8.533, 3.252, 17.225], [3.783, 1.548, 15.553], [5.872, 5.001, 15.418], [2.192, 10.042, 18.249], [3.392, 6.375, 17.001], [6.827, 1.513, 15.399], [4.124, 8.16, 18.726], [4.61, 4.949, 16.941], [1.701, 4.858, 19.004], [7.557, 6.439, 15.839], [10.008, 9.451, 12.771], [1.864, 0.38, 13.243], [8.922, 10.229, 15.454], [8.668, 7.675, 14.964], [3.695, 6.657, 20.904], [0.292, 4.515, 16.811], [9.741, 6.922, 12.914]]}, "structure_after_r2SCAN": {"cell_angstrom": [10.5, 10.5, 30.0], "elements": "O O O O O Si Si O O O O O O O Si O O Si O O O Si Si Si Si O O Si O O O Si O Si O O O O O O O Si O O O Si O Si O O Si Si O O Si O Si O O Si Si O O O Si O Si O O Si O Si Hf Hf Hf Hf Hf O O O O Hf O O Hf O Hf Hf Hf O O O O Hf O Hf O O O O O O O O O O O O O O O Hf Hf O Hf O Hf O O O Hf O Hf O O O O Hf O Hf O Hf Hf Hf O O O O O O O O O Hf O O Nb O Nb O O O Ba O O O Nb O Nb O O Ba O O Ba Ba", "tags": "1110111100111110000111101000101100000110110110000100000100101100011000012121212121222121221112221112222122112112122122121111221111112122122122111111111111111111111111", "positions_angstrom": [[3.087, 8.56, 12.745], [2.334, 7.509, 10.476], [2.213, 4.558, 10.169], [6.349, 4.383, 5.908], [6.862, 9.033, 9.345], [3.13, 7.195, 11.855], [1.981, 4.378, 11.765], [4.682, 6.896, 11.538], [3.03, 7.819, 6.26], [0.044, 4.913, 8.638], [10.423, 0.165, 10.215], [8.217, 3.402, 12.239], [8.089, 10.38, 11.32], [6.637, 5.204, 11.67], [2.899, 10.142, 12.28], [4.617, 9.996, 6.428], [5.6, 1.878, 5.914], [1.66, 4.864, 8.694], [2.139, 3.711, 7.662], [2.362, 5.847, 12.443], [7.271, 7.749, 11.57], [6.76, 3.598, 11.56], [2.462, 8.862, 9.577], [7.954, 4.515, 6.172], [6.181, 6.604, 11.071], [3.749, 8.804, 8.609], [10.024, 2.492, 7.594], [2.183, 3.877, 6.041], [6.638, 3.018, 10.034], [4.959, 3.397, 7.987], [8.527, 6.313, 17.234], [9.668, 3.028, 11.621], [3.728, 3.622, 5.611], [8.817, 10.15, 6.308], [9.662, 0.844, 5.576], [1.021, 2.878, 5.446], [1.15, 9.013, 8.607], [5.564, 2.91, 12.4], [6.342, 6.498, 9.464], [2.187, 6.271, 8.099], [0.368, 4.103, 11.991], [4.203, 2.204, 11.851], [5.723, 0.973, 8.387], [9.301, 8.433, 9.97], [2.594, 10.048, 10.667], [6.803, 7.678, 8.459], [1.872, 5.429, 5.633], [10.202, 9.527, 9.09], [5.679, 7.827, 7.29], [4.191, 0.664, 12.346], [5.149, 3.364, 6.36], [10.038, 2.383, 5.966], [9.385, 9.998, 7.809], [8.171, 4.303, 7.787], [5.798, 0.552, 6.804], [4.213, 2.195, 10.223], [9.48, 3.697, 8.536], [8.848, 3.365, 5.426], [9.971, 1.588, 12.252], [4.233, 8.568, 7.095], [7.868, 8.959, 10.614], [9.407, 3.085, 10.021], [7.244, 10.468, 6.425], [8.555, 5.945, 5.655], [9.135, 7.288, 6.375], [2.923, 3.154, 12.271], [5.407, 2.375, 9.16], [8.223, 7.359, 7.734], [0.26, 7.228, 6.552], [1.817, 6.752, 6.588], [8.934, 8.699, 5.573], [9.727, 0.071, 11.714], [0.788, 1.359, 24.051], [5.46, 4.808, 20.525], [3.382, 3.109, 22.966], [10.187, 8.44, 20.345], [8.631, 6.609, 22.943], [3.617, 3.071, 20.765], [2.266, 4.858, 22.671], [4.195, 9.852, 16.612], [7.511, 4.86, 22.658], [5.27, 1.154, 16.8], [4.753, 3.113, 24.44], [7.195, 10.103, 24.476], [6.047, 1.357, 24.062], [8.993, 1.105, 18.708], [3.383, 6.611, 22.963], [7.711, 2.872, 19.097], [8.629, 10.109, 22.942], [1.94, 3.106, 24.487], [7.202, 4.809, 19.284], [8.913, 6.812, 20.706], [0.793, 10.116, 20.378], [6.048, 4.859, 24.06], [9.998, 3.108, 24.418], [0.792, 4.856, 24.053], [1.129, 7.696, 19.162], [6.193, 2.928, 20.571], [3.924, 1.536, 18.497], [4.792, 1.365, 22.481], [4.793, 8.359, 22.479], [7.196, 6.609, 24.474], [1.938, 6.609, 24.48], [3.064, 3.748, 16.911], [7.512, 8.358, 22.655], [10.04, 1.362, 22.461], [6.164, 6.697, 20.605], [8.912, 2.885, 20.678], [10.04, 8.363, 22.463], [6.403, 1.284, 18.689], [3.689, 10.113, 20.775], [6.049, 8.356, 24.058], [7.688, 6.758, 19.142], [7.196, 3.11, 24.476], [0.792, 8.36, 24.051], [6.697, 9.964, 17.014], [3.381, 10.112, 22.962], [4.752, 10.112, 24.434], [6.184, 10.139, 20.609], [1.937, 10.109, 24.484], [7.124, 3.448, 15.714], [8.955, 8.589, 18.72], [4.937, 1.277, 20.353], [5.702, 3.248, 17.1], [9.999, 6.61, 24.417], [4.752, 6.61, 24.439], [1.129, 2.112, 19.152], [4.965, 8.432, 20.438], [1.099, 3.088, 14.722], [2.717, 3.23, 18.953], [5.908, 7.864, 15.404], [2.679, 6.545, 19.003], [8.629, 3.11, 22.943], [10.225, 1.294, 20.342], [2.264, 1.361, 22.668], [10.04, 4.857, 22.465], [6.426, 8.415, 18.854], [2.267, 8.362, 22.67], [4.79, 4.864, 22.48], [8.813, 10.115, 20.837], [9.996, 10.115, 24.416], [7.511, 1.358, 22.665], [5.998, 6.444, 17.414], [7.621, 10.119, 19.165], [4.293, 4.901, 18.869], [0.918, 0.53, 15.981], [5.378, 8.489, 17.089], [8.241, 5.044, 14.787], [1.95, 1.504, 14.845], [8.441, 3.305, 17.142], [3.712, 1.614, 15.416], [5.74, 5.048, 15.318], [2.095, 10.105, 18.244], [3.257, 6.411, 16.885], [6.755, 1.575, 15.325], [3.987, 8.188, 18.625], [4.47, 4.988, 16.84], [1.574, 4.893, 18.902], [7.38, 6.501, 15.765], [10.026, 9.379, 12.701], [1.836, 0.402, 13.187], [8.838, 10.305, 15.526], [8.47, 7.773, 14.893], [3.551, 6.697, 20.804], [0.171, 4.564, 16.762], [9.613, 6.832, 13.01]]}, "run_times": ["melt and quench of 2 cells with the learned potential PET-MAD, 64 runs (166 atoms): 2,887 to 5,037 s each on 4 vCPUs (AMD EPYC, Intel Xeon).", "r²SCAN relaxation, 128 runs (166 atoms): 111 to 1,310 s each on 16 vCPUs (AMD EPYC, Intel Xeon).", "HSE06 single point, 4 runs (166 atoms): 377 to 458 s each on 16 vCPUs (AMD EPYC)."]}